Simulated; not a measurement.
{"formula": "Cr3Mn2Ga2", "space_group": "R-3m", "property": "magnetic ground state among collinear orders", "method": {"name": "r²SCAN", "program": "dft", "known_error": "On metals of V to Ni other than oxides and halides in our tests, it told rightly whether a magnet has a net moment or is an antiferromagnet in 82 of 96, made strong magnets' net moments 14% too large on average, and gave moments to 13 of 22 that have no magnetic order. Its competing phases and elements may have used any of our builds. Put on one zero, their energies agreed within 0.13 meV per atom in nine of ten, but about one magnetic run in fifty ended in another state."}, "notes": ["The moments are spins alone, and a site's is that within a sphere whose radius is about 0.4 of its atom's shortest bond.", "A label such as Cr1 counts that element's sites, in the structure's order.", "r²SCAN puts the magnetic metals Cr, Fe and Co too low in energy beside many of their compounds, so one that has been made can seem unstable, most of all where that element is among its competing phases.", "Plain r²SCAN's moments in the antiferromagnetic metals that we tested were about right where the measured ones are large, but 1 to 2 μB too high where those are about 2 μB or less. Plain r²SCAN also gives moments, small or large, to many metals that have no magnetic order.", "r²SCAN's large moments on Cr made several metals' volumes over 5% too large in our tests."], "caution": "Some of these results are doubtful; see the notes after them.", "structure": {"cell": {"a": 4.302, "c": 18.549}, "sites": [["Cr", "3a", 0, 0, 0], ["Cr", "6c", 0, 0, 0.149], ["Mn", "6c", 0, 0, 0.2847], ["Ga", "6c", 0, 0, 0.4277]], "relaxed_in": "r²SCAN", "starting_structure": "a calculated one from the Alexandria database"}, "values": {"magnetic_order": "antiferromagnetic", "kind_of_order_is_decided_in_this_method": true, "net_moment_μB_per_formula_unit": 0.0, "site_moments_μB": {"Cr1": [3.2, -3.2], "Cr2": [2.89, -2.89], "Mn": [3.55, -3.55]}, "list_of_orders": [{"order": "the ground state's order (spins opposed in all of the Cr2–Mn pairs at 2.52 Å, all of the Cr2–Cr2 pairs at 2.57 Å and all of the Cr1–Mn pairs at 2.64 Å)", "energy_meV_per_magnetic_atom": -665}, {"order": "spins opposed in all of the Cr2–Mn pairs at 2.52 Å, all of the Cr2–Cr2 pairs at 2.57 Å and half of the Cr1–Mn pairs at 2.64 Å", "energy_meV_per_magnetic_atom": -482}, {"order": "Cr opposed to Mn (spins opposed in all of the Cr2–Mn pairs at 2.52 Å, none of the Cr2–Cr2 pairs at 2.57 Å and all of the Cr1–Mn pairs at 2.64 Å)", "energy_meV_per_magnetic_atom": -414}, {"order": "parallel spins", "energy_meV_per_magnetic_atom": 0}]}, "ground_state": {"method": "r²SCAN", "program": "dft", "energy_above_hull_meV_per_atom": 44}, "notes_on_the_results": {"notes": ["By their coarse meshes of k-points, the list's energies can be several meV off.", "Spins are opposed in all of the Cr2–Mn pairs at 2.52 Å and in all of the Cr2–Cr2 pairs at 2.57 Å.", "This is the lowest state found from 33 collinear starts. The list's distances and energies, per Cr or Mn atom, are from rougher runs with fewer k-points, on one structure close to the final one. With the two compared states relaxed and with the full k-points, this state lies 222 meV per Cr or Mn atom below the state that parallel spins led to. Some spins of a parallel start turned over by themselves, so there is no relaxed parallel state to compare with. The list leaves out further states, from −396 up."]}}